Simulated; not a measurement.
{"formula": "RbAsP2O8", "space_group": "P-3", "property": "band gap", "method": {"name": "HSE06, without phonons or spin–orbit coupling, but for the values that name the coupling", "program": "dft", "known_error": "In our tests on crystals other than halides to which it gave 4 to 6 eV, HSE06 missed 14 measured band gaps by 0.4 eV on average, nearly always too narrow, and 28 edges of absorption by as much, either way."}, "notes": ["HSE06's band edges were sought on its k-mesh, at points where the ground state's bands lie at or near their edges, and where its own levels pointed to a narrower gap. So a place that symmetry doesn't fix is usually taken from those bands, and is only rough.", "Coordinates of k are in the reciprocal axes of the conventional cell."], "values": {"band_gap_eV": 5.48, "gap_type": "indirect", "valence_top_at": "A", "conduction_bottom_at": "Γ", "least_direct_gap_eV": 5.62, "least_direct_gap_at": "near k = (0, 0, 0.2)", "band_gap_with_spin_orbit_eV": 5.47}, "structure": {"cell": {"a": 4.644, "c": 8.786}, "sites": [["Rb", "1a", 0, 0, 0], ["As", "1b", 0, 0, 0.5], ["P", "2d", "1/3", "2/3", 0.3134], ["O", "2d", "1/3", "2/3", 0.1452], ["O", "6g", 0.0425, 0.3338, 0.3776]], "relaxed_in": "r²SCAN", "starting_structure": "a calculated one from the Open Quantum Materials Database"}, "ground_state": {"method": "r²SCAN", "program": "dft", "energy_above_hull_meV_per_atom": 0, "band_gap_eV": 4.23, "magnetic_order": "none"}, "notes_on_the_results": {"notes": ["The gap with spin–orbit coupling is HSE06's, less the 0.01 eV that the coupling takes from the gap in r²SCAN on this structure."]}, "run_times": {"this_property": ["HSE06 single point with band energies (12 atoms, 36 k-points, bands at 5 k-points): 14 s on 16 vCPUs (Intel Xeon).", "r²SCAN+SOC single point with band energies (12 atoms, 75 k-points, with a search for the band edges over many further k-points): 7 s on 16 vCPUs (AMD EPYC).", "Together these used 5.6 vCPU-minutes.", "Of these, the runs added for a study of the band edges with spin–orbit coupling (methods run: r²SCAN+SOC) used 1.9 vCPU-minutes.", "A calculation may also rest on runs that weren't added for it."]}}